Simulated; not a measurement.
{"formula": "Ga2S3", "space_group": "Imm2", "property": "point defect", "of": {"defect": "Si on Ga's site"}, "method": {"name": "r²SCAN supercell at one k-point, searched from several starting structures in PBEsol, corrected for its size, and set against HSE06's band edges", "program": "VASP 6.6.1, with our DFT code for the band edges and the permittivity, and pydefect 0.10.1 for the correction"}, "notes": ["Charges from +1 to −1 were calculated, in a supercell of 50 atoms whose images lie 11.1 Å apart. There, at one mean-value k-point, away from Γ, VASP relaxed ten defect structures with PBEsol, and then, with r²SCAN, the best at each charge that the defect held. A relaxation stops, often at its first step in the second functional, once it is predicted to gain under 4 meV more in the first or 8 meV in the second, and that gain is counted. One that runs out of steps may have up to 50 meV left. The size correction (after Kumagai and Oba) uses a static permittivity of 7.8 to 11.1 by axis.", "The remaining notes are on the crystal's structure and ground state.", "The gap in r²SCAN is typically 20 to 30% too narrow, by our tests."], "caution": "Some of these results are doubtful; see the notes after them.", "values": {"host_band_gap_eV": 2.58, "stable_charges": null, "transition_levels": [{"charges": "+1/0", "above_valence_band_eV": null, "below_conduction_band_eV": null}, {"charges": "0/-1", "above_valence_band_eV": null, "below_conduction_band_eV": null}], "formation_energy_with_fermi_level_at_valence_band_top_eV": {"+1": -0.45, "0": null, "-1": 3.8}, "formation_energy_with_fermi_level_in_mid_gap_eV": null, "growth_for_these_energies": {"favours_the_defect": "most", "chemical_potentials_from_elements_at_0_K_eV": {"Si": -0.4, "Ga": -0.61}, "in_equilibrium_with": ["solid GaS from the Materials Project", "solid SiS₂ from the Materials Project"]}, "unpaired_electrons": {"+1": 0, "0": 1, "-1": 0}}, "structure": {"cell": {"a": 3.677, "b": 11.139, "c": 5.365}, "sites": [["Ga", "4d", 0, 0.1592, 0], ["S", "2a", 0, 0, 0.2434], ["S", "4d", 0, 0.3337, 0.236]], "relaxed_in": "r²SCAN", "starting_structure": "a calculated one from the Alexandria database"}, "ground_state": {"method": "r²SCAN", "program": "our DFT code", "energy_above_hull_meV_per_atom": 0, "magnetic_order": "none"}, "notes_on_the_results": {"notes": ["Aligned by the mean electrostatic potential, HSE06's valence-band top lies 0.43 eV below r²SCAN's, and its conduction-band bottom 0.20 eV above r²SCAN's, whose gap is 1.95 eV with the supercell's settings. Unless it is said below, a deep level stays put while those edges move, so its depth changes by that edge's shift.", "At a charge of +1, it has 4 S at 2.07 to 2.18 Å, where Ga had 4 S at 2.20 to 2.32 Å. At a charge of −1, it has 3 S at 2.13 to 2.39 Å, where Ga had 4 S at 2.20 to 2.32 Å (of which 1 S is now 3.73 Å away), and lies 1.4 Å off the site. At a charge of 0 the defect has the localised electron. 30% of its orbital is on one Si, with 41% in all on three S nearby. The Si's 4 bonds to S, of 2.07 to 2.18 Å, lengthen by between 0.05 and 0.19 Å. The Si moves 0.18 Å relative to those neighbours.", "The following capture's numbers are only for information, and aren't settled, since the energy of one of its two charges isn't. At a charge of 0 the defect can capture a hole from the valence-band top, which frees 2.08 eV. The atoms then move, by 3.8 amu^½ Å in mass-weighted distance, and give 1.01 eV to phonons, so the emission peaks at 1.08 eV. Of that relaxation, 0.13 eV is the correction for the cell's size, mostly for the ions' polarisation beyond it. The motion and its forces are only those within the cell. By the forces that set off that motion, the phonons' mean energy is 34 meV, and so the Huang–Rhys factor is 30. That makes the band 0.43 eV wide at half its height in the cold, and 0.57 eV at 300 K. The two states' parabolas cross 0.29 eV up, which is the classical barrier to capture without light. Any error in HSE06's gap passes into these energies.", "At a charge of 0 the electron is loosely trapped. In our tests such ones came out up to 1.1 eV deeper than in HSE06, so that charge's energy and levels aren't settled. That charge may be the lowest in mid-gap, so the energy there isn't settled.", "These numbers aren't settled, and are only for information. The charges that came out stable are +1, 0 and −1. With the Fermi level at the valence-band top, the formation energy came out at 1.64 eV at a charge of 0. A localised carrier's energy is from an orbital of the distorted cell without it, and moves with its band edge from r²SCAN to HSE06. Counted from the valence-band top, the runs put the level (+1/0) at 2.08 eV and the level (0/−1) at 2.17 eV. In mid-gap the formation energy came out at 0.84 eV.", "With the Fermi level less than 0.45 eV above the valence-band top its energy is below zero, so it would form until it had pushed the Fermi level back.", "Only the nearest neighbours are listed, so longer bonds may be left out. HSE06 often makes so wide a gap too narrow, by a few tenths of an eV or, in the widest, by over 2 eV, so levels may lie further from one edge or both than is given, and one just inside the true gap may be missed. The edges' error also passes into the formation energies of charged states, and of those with a shallow or localised carrier.", "Another form of this crystal is 3 meV per atom lower, so this one may be unstable to a distortion that this supercell can't hold."], "on_the_method": {"known_error": "Twenty donors' levels were 0.15 eV from measured ones on average, but the seven deeper than 0.1 eV were 0.4 off and the worst 1.4; formation energies were 0.5 eV off for Schottky and Frenkel pairs, nearly all in halides, and a like calculation of neutral oxygen vacancies was 0.8 eV off."}}, "run_times": {"this_property": ["Our DFT code, r²SCAN single point (5 atoms, 72 k-points): 5 s on 4 vCPUs (AMD EPYC).", "Our DFT code, HSE06 single point with band energies (5 atoms, 72 k-points, bands at 2 k-points): 21 s on 16 vCPUs (AMD EPYC).", "Our DFT code, r²SCAN single point with band energies (5 atoms, 243 k-points, bands at 4 k-points): 7 s on 4 vCPUs (AMD EPYC).", "Our DFT code, r²SCAN DFPT Γ-point phonons, permittivity and Born charges with their ground state (5 atoms, 128 k-points, further k-points of its own for the field's response): 19 s on 16 vCPUs (AMD EPYC).", "pydefect, finite-size charge corrections, 17 runs: 2 to 3 s each on 4 vCPUs, summing to 41 s.", "Its runs, timed or not, include those on the perfect crystal, and any on an element, but not those behind its hull of competing phases."]}}